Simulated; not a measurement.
{"formula": "NpIr2B2C", "space_group": "I4/mmm", "property": "relaxed structure and formation energy", "method": {"name": "r²SCAN", "program": "dft", "known_error": "On compounds of Pa to Cm in our tests, with or without rVV10, it missed over 50 measured formation enthalpies by 0.07 to 0.08 eV per atom and 147 volumes by 2.2% on average."}, "notes": ["A learned potential took the relaxation's first steps, and DFT finished it. No distortion of lower symmetry was looked for, except any that an order of spins or orbitals brings, so the crystal may be unstable against one.", "The values with spin–orbit coupling rest on a further run, with no atom moved and the spins started along c. All the others leave it out. With Pa to Cm we haven't tested the coupling's effect on the formation energy against measurement, and it can differ much between functionals and between programs.", "The hull is built from a list of measured and predicted phases of these elements, in the same method. Most of those were relaxed by a learned potential and then loosely by DFT, which in a few left the potential's cell as it was.", "In our tests the cohesive energies of 22 transition metals missed by 0.4 eV per atom on average, and a compound carries its elements' errors in proportion.", "In our tests the cohesive energies of Th to Cm missed by up to 1 eV per atom.", "The states at the Fermi level are averaged over about 0.1 eV.", "Our list of phases has no other structure of this formula, so none was compared.", "A partly filled 5f shell has several states in r²SCAN, and a calculation can end in one that is up to 0.1 eV per atom above the lowest, with another gap and another ranking of the magnetic orders. In our tests, r²SCAN's volumes for metals with moments on uranium, plutonium or americium ran from 6% too small to 15% too large.", "The moments on neptunium are the spins alone, without the orbital moment, which opposes the spin and is usually as large or larger. The real moments on neptunium, and their order, may be quite different, and in many such metals they vanish.", "Neptunium has no stable isotope, so this crystal is radioactive.", "DFT can miss strong correlation in the 5f bands of neptunium, so the real states at the Fermi level may be quite different.", "r²SCAN can give a metal moments that are too large, or that the real one lacks, and can choose the wrong order."], "caution": "Some of these results are doubtful; see the notes after them.", "values": {"formation_energy_eV_per_atom": -0.596, "energy_above_hull_meV_per_atom": 0, "cohesive_energy_eV_per_atom": 7.03, "band_gap_eV": 0.0, "states_at_fermi_level_per_eV_per_atom": 0.37, "unenhanced_sommerfeld_coefficient_mJ_per_K2_per_mol_of_atoms": 0.88, "density_g_per_cm3": 14.34, "volume_Å3_per_atom": 12.64, "magnetic_order": "ferromagnetic", "kind_of_order_is_decided_in_this_method": false, "net_moment_μB_per_formula_unit": 3.43, "formation_energy_with_spin_orbit_eV_per_atom": -0.573, "band_gap_with_spin_orbit_eV": 0.0, "states_at_fermi_level_with_spin_orbit_per_eV_per_atom": 0.43, "dimensions_of_bonding": 3, "is_polar": false, "nearest_neighbours_Å": {"B–C": 1.52, "Ir–B": 2.2, "Np–C": 2.7}, "neighbours": {"Np": "4 C at 2.70 Å, 8 B at 3.10 Å and 8 Ir at 3.22 Å [2 more B at 3.67 Å]", "Ir": "4 B at 2.20 Å, 4 Ir at 2.70 Å and 4 Np at 3.22 Å [IrB₄ tetrahedron, angles 104 to 121°]", "B": "1 C at 1.52 Å and 4 Ir at 2.20 Å", "C": "2 B at 1.52 Å (180° apart) and 4 Np at 2.70 Å"}, "shortest_distances_of_other_pairs_Å": {"Np–Np": 3.82}, "lowest_mixture_of_other_formulas": [{"formula": "Np2Ir5B4", "space_group": "Fmmm", "share_of_atoms": 0.733, "formation_energy_eV_per_atom": -0.706, "structure_is_from": "OQMD"}, {"formula": "NpB2C", "space_group": "R-3m", "share_of_atoms": 0.133, "formation_energy_eV_per_atom": -0.506, "structure_is_from": "the Materials Project"}, {"formula": "C", "share_of_atoms": 0.133}], "energy_above_that_mixture_meV_per_atom": -10}, "structure": {"cell": {"a": 3.823, "c": 10.383}, "sites": [["Np", "2a", 0, 0, 0], ["Ir", "4d", 0, 0.5, 0.25], ["B", "4e", 0, 0, 0.3539], ["C", "2b", 0, 0, 0.5]], "relaxed_in": "r²SCAN", "before_relaxation": {"source": "a calculated one from the Alexandria database", "space_group": "I4/mmm", "cell": {"a": 3.817, "c": 10.395}, "sites": [["Np", "2a", 0, 0, 0], ["Ir", "4d", 0, 0.5, 0.25], ["B", "4e", 0, 0, 0.3546], ["C", "2b", 0, 0, 0.5]]}}, "notes_on_the_results": {"notes": ["Through its 4 C, Np shares edges with 4 Np, and corners with 4 Np (Np–C–Np 180°). That count leaves out Ir and B.", "The formation energy is relative to α-Np, fcc Ir, α-rhombohedral B and graphite.", "The relaxed crystal is itself among the listed phases, one from Alexandria.", "The magnetic order is undecided, since an order that lay near or below parallel spins in rougher runs has no final run on this structure.", "A distortion to a lower symmetry strains the crystal by up to 0.3%, which is averaged out in the structure that is given."]}, "run_times": {"relaxation_and_ground_state": ["The learned potential PET-OMat, first guess at the structure, which DFT may not use (6 atoms): 13 s on 4 vCPUs (Intel Xeon).", "r²SCAN single point, 6 runs (spin-polarised): from 10 s (6 atoms, 147 k-points) to 60 s (6 atoms, 1,125 k-points) on 4 vCPUs (Intel Xeon), summing to 3.9 min.", "r²SCAN single point, 5 runs (spin-polarised): from 3.7 min (12 atoms, 288 k-points, light settings) to 9.2 min (12 atoms, 750 k-points) on 16 vCPUs (Intel Xeon), summing to 30 min.", "r²SCAN relaxation, 4 runs (spin-polarised): from 42 s (12 atoms, 256 k-points, 5 steps) to 8.5 min (12 atoms, 240 k-points, 5 steps) on 16 vCPUs (Intel Xeon), summing to 17 min.", "r²SCAN relaxation (12 atoms, 750 k-points, spin-polarised, 6 steps): 16 min on 32 vCPUs (Intel Xeon).", "r²SCAN relaxation, with its SCF unconverged, 3 runs (12 atoms, spin-polarised): from 68 s (240 k-points) to 6.4 min (750 k-points) on 16 vCPUs (Intel Xeon), summing to 9.2 min.", "r²SCAN single point with band energies (6 atoms, 1,125 k-points, bands at 848 k-points, spin-polarised): 2.9 min on 16 vCPUs (Intel Xeon).", "r²SCAN single point with density of states (6 atoms, 243 k-points, 1,944-point k-mesh for the density of states, spin-polarised): 96 s on 16 vCPUs (Intel Xeon).", "r²SCAN+SOC single point with density of states (6 atoms, 243 k-points, 1,944-point k-mesh for the density of states): 4.6 min on 16 vCPUs (Intel Xeon).", "Together these used 26 vCPU-hours."]}}